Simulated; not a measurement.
{"formula": "C10H6B2N4F4", "space_group": "C2/m", "property": "relaxed structure and formation energy", "method": {"name": "r²SCAN+rVV10", "program": "dft", "known_error": "On molecular and organic crystals with hydrogen in our tests, none with a Hubbard U, it put 14 formation energies 0.1 eV per atom below their measured enthalpies, and made volumes 5% too small, on average. Its competing phases and elements may have used any of our builds. Put on one zero, their energies agreed within 0.13 meV per atom in nine of ten, but about one magnetic run in fifty ended in another state."}, "notes": ["A learned potential took the relaxation's first steps, and DFT finished it. No distortion of lower symmetry was looked for, except any that an order of spins or orbitals brings, so the crystal may be unstable against one.", "The hull is built from a list of measured and predicted phases of these elements, in the same method. Most of those were relaxed by a learned potential and then loosely by DFT, which in a few left the potential's cell as it was.", "The formation energy leaves out zero-point energy, which matters with so much hydrogen.", "The cohesive energy is relative to free atoms, and not to free molecules.", "An organic compound can lie far above the hull and still keep, since its bonds change only over high barriers.", "A label such as C1 counts that element's sites, in the structure's order.", "The formation energy is relative to graphite, H₂ molecules, α-rhombohedral B, N₂ molecules and F₂ molecules.", "Our list of phases has no other structure of this formula, so none was compared.", "In a crystal of molecules, the gap in r²SCAN+rVV10 was typically 35 to 45% narrower than by G₀W₀ in our tests."], "structure": {"cell": {"a": 10.778, "b": 9.413, "c": 5.331, "beta": 103.02}, "sites": [["C", "4i", 0.1397, 0, 0.7063], ["C", "4i", 0.2114, 0, 0.5624], ["C", "4i", 0.2952, 0, 0.3944], ["C", "8j", 0.1533, 0.3824, 0.7062], ["H", "4i", 0.0739, 0, 0.8284], ["H", "8j", 0.1666, 0.2704, 0.6791], ["B", "4g", 0, 0.3304, 0], ["N", "8j", 0.0768, 0.428, 0.8541], ["F", "8j", 0.0825, 0.246, 0.1736]], "relaxed_in": "r²SCAN+rVV10", "before_relaxation": {"source": "a measured one from the Crystallography Open Database", "space_group": "C2/m", "cell": {"a": 10.9, "b": 9.559, "c": 5.461, "beta": 101.39}, "sites": [["C", "4i", 0.1421, 0, 0.7035], ["C", "4i", 0.212, 0, 0.563], ["C", "4i", 0.297, 0, 0.3938], ["C", "8j", 0.1523, 0.3848, 0.7058], ["H", "4i", 0.08, 0, 0.815], ["H", "8j", 0.1623, 0.289, 0.684], ["B", "4g", 0, 0.3325, 0], ["N", "8j", 0.076, 0.4289, 0.8535], ["F", "8j", 0.0806, 0.2507, 0.1646]]}}, "values": {"formation_energy_eV_per_atom": -0.501, "energy_above_hull_meV_per_atom": 389, "cohesive_energy_eV_per_atom": 5.36, "band_gap_eV": 3.98, "gap_is_direct": false, "least_direct_gap_eV": 4.03, "density_g_per_cm3": 1.76, "volume_Å3_per_atom": 10.13, "magnetic_order": "none", "dimensions_of_bonding": 0, "is_polar": false, "nearest_neighbours_Å": {"C–H": 1.06, "C–C": 1.21, "C–N": 1.33, "B–F": 1.38}, "neighbours": {"C1": "1 H at 1.06 Å and 1 C at 1.21 Å", "C2": "2 C at 1.21 and 1.41 Å (180° apart)", "C3": "3 C (2 at 1.40 and 1 at 1.41 Å)", "C4": "1 H at 1.08 Å, 1 N at 1.33 Å and 1 C at 1.40 Å (N–C–C 109°)", "H1 and H2": "1 C at 1.06 to 1.08 Å", "B": "2 F at 1.38 Å (110° apart) and 2 N at 1.56 Å", "N": "1 C at 1.33 Å, 1 N at 1.36 Å (C–N–N 109°) and 1 B at 1.56 Å", "F": "1 B at 1.38 Å"}, "lowest_mixture_of_other_formulas": [{"formula": "C", "share_of_atoms": 0.385}, {"formula": "BNH3F3", "space_group": "Pbca", "share_of_atoms": 0.342, "formation_energy_eV_per_atom": -1.88, "structure_is_from": "the Materials Project"}, {"formula": "NH4F", "space_group": "P-43m", "share_of_atoms": 0.154, "formation_energy_eV_per_atom": -0.962, "structure_is_from": "our own calculations"}, {"formula": "BN", "space_group": "P6_3/mmc", "share_of_atoms": 0.068, "formation_energy_eV_per_atom": -1.409, "structure_is_from": "the Materials Project"}, {"formula": "N2", "space_group": "P4_2/mnm", "share_of_atoms": 0.051, "formation_energy_eV_per_atom": -0.047, "structure_is_from": "the Materials Project"}], "energy_above_that_mixture_meV_per_atom": 389}, "measured": ["Measured at 150 K: a = 10.900 Å, b = 9.559 Å, c = 5.461 Å and β = 101.39° (Cavero et al., Crystal Growth & Design, 2008; COD 4503097). The relaxed volume is 5.5% smaller. In the measured cell, the relaxed fractional coordinates put every atom but H within 0.07 Å of its measured place, and every H within 0.19 Å. A measured place of H is often rough, above all where it was found with X-rays, which hardly see H and put it too near the atom that it is bonded to.", "Measured: volume 11.02 Å³/atom (295 K, diffraction).", "Measured: volume 10.73 Å³/atom (150 K, diffraction)."], "notes_on_the_results": {"notes": ["Its volume ends 6% smaller than in the measured structure from which it began. The calculation leaves out thermal and zero-point expansion.", "The strongest bonds, judged by their lengths, form separate C₁₀H₆B₂N₄F₄ groups, and the shortest contact between those is C–H at 2.57 Å. Between atoms other than H it is C–F at 3.03 Å.", "The NH₄F in the mixture lies 11 meV per atom below a measured form, which is in space group P6_3mc (COD 2107259).", "No moments survive from a start with parallel spins.", "The band gap is indirect, from the zone-boundary point k = (0.5, 0.5, 0) to the zone-boundary point k = (1, 0, 0). The least direct gap lies at a point near k = (0.58, 0, −0.06). Here k is in the reciprocal axes of the conventional cell."]}, "run_times": {"relaxation_and_ground_state": ["The learned potential PET-MAD, first guess at the structure, which DFT may not use (26 atoms): 11 s on 4 vCPUs (AMD EPYC).", "r²SCAN+rVV10 single point (26 atoms, 32 k-points, spin-polarised): 8 s on 16 vCPUs (AMD EPYC).", "r²SCAN+rVV10 relaxation, 2 runs (26 atoms): 10 s (144 k-points, 2 steps) and 15 s (32 k-points, 12 steps) on 16 vCPUs (AMD EPYC).", "r²SCAN+rVV10 single point with band energies, 3 runs (26 atoms, 40 k-points): from 7 s (bands at 15 k-points) to 10 s (bands at 84 k-points) on 16 vCPUs (AMD EPYC), summing to 25 s.", "Together these used 16 vCPU-minutes."]}}